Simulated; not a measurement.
{"subject": "A step of wet etching: the Ge–Cl bond of Ge(OH)₃–Cl, attacked in water by water, with 3 further water molecules", "context": "The molecule can be a dissolved product of etching. The etchant is met in rinses and every aqueous bath. Clusters and etchants are crossed systematically, so this needn't be a workable etch, and one step's rate isn't a film's etch rate.", "cluster_smiles": "[OH][Ge:1]([OH])([OH])[Cl:2]", "etchant_smiles": "[OH2:3]", "numbered_atoms": "1 is the centre, 2 leaves it, and 3 or an atom like it attacks. Protons on N, O, S and halogens are free to move, so the names are of the starting forms.", "total_charge": 0, "method": {"search": "A learned potential (OrbMol-v2), with a correction for the solvent that we fitted to DFT, searched at random for the complexes, intermediates and saddles, with protons passing directly or by way of the other molecules. It kept only paths on which the named etchant breaks the named bond, though a water may bind the centre too, and which leave the cluster's other bonds whole. So an attack by another of the molecules, on another bond or on a capping group may be faster. Most of that search ran on a quicker network that we taught to copy the potential, which then refined the lowest. All structures are closed shells, so no path by way of radicals, or of the solid's own electrons and holes, was searched.", "structures_and_vibrations": "B3LYP-D4 in PySCF, in a C-PCM continuum of water with SMD's radii (but at least 2 Å for metals), then converged the lowest candidates, followed each saddle downhill to both its ends by relaxations in short steps, and gave the vibrations, by differences of its forces. Its basis is def2-SVP on H to F, and def2-TZVP on heavier atoms without the main groups' f functions, with diffuse functions on N, chalcogens and halogens. Every structure, vibration and energy here is from DFT or beyond. ", "energies": "Final energies are single points by PySCF, in the def2-TZVPD basis with density fitting, in SMD's continuum of water at 25 °C, with SMD18's radii for Br and I and at least 2 Å for each metal. Elements past Kr have def2's scalar-relativistic core potentials, and there is no other relativity, no spin–orbit coupling and no counterpoise correction. The second continuum is C-PCM, with 1.2 times the van der Waals radii (1.32 Å for H, and at least 2.4 Å for metals) and no surface tensions. The values in a vacuum are on the same structures. There most ions with two or more negative charges don't bind their last electrons, which only the basis holds in. CCSD(T) is a composite estimate of its basis limit in a vacuum, with ωB97M-V's solvation energy added: Hartree–Fock in quadruple zeta, MP2's correlation extrapolated from triple and quadruple zeta (both by PySCF), and Psi4's DLPNO-CCSD(T) less its local MP2 in triple zeta, with its normal cut-offs, but for a tight one on pairs and looser ones on triples. The bases are jun-cc-pV(n+d)Z for H, B to F and Al to Cl, cc-pwCVnZ for the d block, and aug-cc-pwCVnZ less its highest diffuse shell for the heavier p block, with core potentials from Cu on. The d block's outer cores and the heavier p block's d shells are correlated, and other cores are frozen. On 14 small reactions of ours, the local approximation was 0.014 eV (0.6% of their mean size) from canonical CCSD(T) on average, and at most 0.04 eV (3%), and bound every complex a little too weakly.", "charges_and_bond_orders": "Charges, Wiberg's bond orders (both in intrinsic atomic orbitals) and frontier levels are ωB97M-V's in SMD. Atoms are numbered by their lines in that point's own structure, and angles are in degrees.", "free_energies": "A free energy adds to each method's energy the zero-point and thermal terms of a rigid rotor and harmonic oscillator, with Grimme's free-rotor entropy for soft modes, at 1 mol/L. Each state is the lowest arrangement that was found for it, with no symmetry number or entropy of conformers, so values are for one bond. Changes of conformer and of hydrogen bonds, the moves of protons away from an intermediate's centre or within the reactants' and products' complexes, and a metal's uptake of water are all taken to be fast.", "barriers_and_rates": "The barrier is the largest rise in free energy along the path, from the separate reactants, their complex, or any intermediate that is reached before that rise's top. B3LYP-D4, with estimated thermal terms, judges which minima off the path are so reached. But where such a minimum seemed deep enough to raise the barrier, and its way in lay within about 30 kJ/mol of that top, ωB97M-V at 25 °C settles it for all methods. Every method's barrier is along the path that is lowest by ωB97M-V, which needn't be its own lowest. Rates are Eyring's, with no tunnelling or recrossing. The continuum is that of pure water at 25 °C at every temperature, which is a rough stand-in for a hot or concentrated bath, and its own entropy is counted in the energy. Bringing molecules together costs a gas's entropy here, so a barrier from the separate reactants probably grows too fast with temperature, by roughly 15 kJ/mol in 100 K, and these rates give no reliable activation energy."}, "known_errors": "These calculations missed their check against measurements, in every method. On 31 measured rates of molecules in water, ωB97M-V's barriers are 13 kJ/mol (17%) off on average, which is over a hundredfold in rate. It orders 49 of 53 clearly different pairs of molecules' rates rightly, but its differences are about as far off as the measured ones are large. Against 19 etch rates of Si, Ge and their compounds, each taken as one site's barrier, it's 27 kJ/mol (30%) off, and orders only 16 of 21 clear pairs rightly, so it doesn't predict selectivities. Its 22 activation energies are 30 kJ/mol (51%) too low on average. No molecule tested an oxidation, fluoride's attack on Si, or any bond of Si or Ge but Si–O, and nothing tested HfO₂, ZrO₂, a low-k film or any III–V compound but AlN. In our own tests, three new searches in place of the one, with an earlier and less thorough way of following them up, moved 102 barriers by 4 kJ/mol (6%) on average, 13 of them by over 10, and by at most 26. Converging and vibrating the structures again in a triple-zeta basis on every atom moved 21 smaller cases' barriers by 1.2 kJ/mol (1.4%) on average, and by at most 4. The forces leave out the grid's response. Adding it, on a finer grid, moved 34 structures' free energies by 0.3 kJ/mol on average (0.4% of a typical barrier), and by at most 3.", "separate_reactants": {"about": "The zero of every level is the cluster alone at 1 mol/L, and the etchant together with its waters at 13.8 mol/L, which is pure water's 55.3 shared among such clusters, each in the continuum.", "cluster": {"centre": "Ge2", "centre's_charge": 1.64, "centre's_neighbours": [{"atoms": "Ge2–Cl5", "group": "Cl, which leaves", "length_ang": 2.171, "bond_order": 0.84, "charge": -0.35, "hydrogen_bonds_accepted": 0}, {"atoms": "Ge2–O1", "group": "OH", "length_ang": 1.762, "bond_order": 0.8, "charge": -0.85, "hydrogen_bonds_accepted": 0, "angle_from_the_leaving_atom": 112}, {"atoms": "Ge2–O3", "group": "OH", "length_ang": 1.767, "bond_order": 0.79, "charge": -0.86, "hydrogen_bonds_accepted": 0, "angle_from_the_leaving_atom": 110}, {"atoms": "Ge2–O4", "group": "OH", "length_ang": 1.772, "bond_order": 0.78, "charge": -0.86, "hydrogen_bonds_accepted": 0, "angle_from_the_leaving_atom": 109}], "highest_filled_eV": -11.541, "lowest_empty_eV": 0.35}, "etchant_with_its_waters": {"molecules": "4 H₂O", "highest_filled_eV": -11.552}}, "mechanism": "associative: the centre takes a new group, and the bond breaks afterwards", "lowest_path_found": [{"point": "the reactants' complex", "molecules": "GeH₃O₃Cl + 4 H₂O", "free_energy_at_25_C_kJ_per_mol": {"ωB97M-V": 11.5, "PBE0-D3(BJ)": 8.9, "r²SCAN-D4": 6.2, "LC-ωPBE-D3(BJ)": 14.2, "ωB97M-V in C-PCM": 10.7}, "energy_without_thermal_terms_by_ωB97M-V_kJ_per_mol": -43.8, "centre": "Ge2", "centre's_charge": 1.61, "centre's_neighbours": [{"atoms": "Ge2–Cl5", "group": "Cl, which leaves", "length_ang": 2.156, "bond_order": 0.88, "charge": -0.34, "hydrogen_bonds_accepted": 0}, {"atoms": "Ge2–O1", "group": "OH", "length_ang": 1.771, "bond_order": 0.79, "charge": -0.88, "hydrogen_bonds_accepted": 0, "angle_from_the_leaving_atom": 106}, {"atoms": "Ge2–O3", "group": "OH", "length_ang": 1.77, "bond_order": 0.79, "charge": -0.88, "hydrogen_bonds_accepted": 0, "angle_from_the_leaving_atom": 105}, {"atoms": "Ge2–O4", "group": "OH", "length_ang": 1.776, "bond_order": 0.77, "charge": -0.86, "hydrogen_bonds_accepted": 1, "angle_from_the_leaving_atom": 109}]}, {"point": "saddle 1", "what": "Between the two ends of its descents, Ge2–O9 forms.", "unstable_mode_per_cm": "49i", "that_mode_mostly_changes": ["Ge2–O9"], "free_energy_at_25_C_kJ_per_mol": {"ωB97M-V": 22.2, "PBE0-D3(BJ)": 24.9, "r²SCAN-D4": 19.6, "LC-ωPBE-D3(BJ)": 27.8, "ωB97M-V in C-PCM": 15.2}, "energy_without_thermal_terms_by_ωB97M-V_kJ_per_mol": -29.1, "centre": "Ge2", "centre's_charge": 1.61, "centre's_neighbours": [{"atoms": "Ge2–Cl5", "group": "Cl, which leaves", "length_ang": 2.204, "bond_order": 0.79, "charge": -0.39, "hydrogen_bonds_accepted": 0}, {"atoms": "Ge2–O1", "group": "OH", "length_ang": 1.776, "bond_order": 0.78, "charge": -0.86, "hydrogen_bonds_accepted": 0, "angle_from_the_leaving_atom": 99}, {"atoms": "Ge2–O3", "group": "OH", "length_ang": 1.76, "bond_order": 0.81, "charge": -0.88, "hydrogen_bonds_accepted": 0, "angle_from_the_leaving_atom": 103}, {"atoms": "Ge2–O4", "group": "OH", "length_ang": 1.792, "bond_order": 0.73, "charge": -0.83, "hydrogen_bonds_accepted": 1, "angle_from_the_leaving_atom": 103}, {"atoms": "Ge2–O9", "group": "OH₂", "length_ang": 2.58, "bond_order": 0.13, "charge": -0.77, "hydrogen_bonds_accepted": 0, "angle_from_the_leaving_atom": 172}]}, {"point": "intermediate 1", "what": "an adduct", "molecules": "GeH₅O₄Cl + 3 H₂O", "free_energy_at_25_C_kJ_per_mol": {"ωB97M-V": 6.5, "PBE0-D3(BJ)": 7.9, "r²SCAN-D4": -0.5, "LC-ωPBE-D3(BJ)": 10.2, "ωB97M-V in C-PCM": 1.4}, "energy_without_thermal_terms_by_ωB97M-V_kJ_per_mol": -44.5, "centre": "Ge2", "centre's_charge": 1.62, "centre's_neighbours": [{"atoms": "Ge2–Cl5", "group": "Cl, which leaves", "length_ang": 2.359, "bond_order": 0.6, "charge": -0.52, "hydrogen_bonds_accepted": 0}, {"atoms": "Ge2–O1", "group": "OH", "length_ang": 1.806, "bond_order": 0.7, "charge": -0.84, "hydrogen_bonds_accepted": 1, "angle_from_the_leaving_atom": 92}, {"atoms": "Ge2–O3", "group": "OH", "length_ang": 1.791, "bond_order": 0.75, "charge": -0.87, "hydrogen_bonds_accepted": 0, "angle_from_the_leaving_atom": 93}, {"atoms": "Ge2–O4", "group": "OH", "length_ang": 1.792, "bond_order": 0.75, "charge": -0.87, "hydrogen_bonds_accepted": 0, "angle_from_the_leaving_atom": 93}, {"atoms": "Ge2–O8", "group": "OH₂", "length_ang": 1.96, "bond_order": 0.44, "charge": -0.7, "hydrogen_bonds_accepted": 0, "angle_from_the_leaving_atom": 178}]}, {"point": "saddle 2", "what": "Between the two ends of its descents, H15 moves from O1 to O7.", "unstable_mode_per_cm": "555i", "that_mode_mostly_changes": ["O7–H15", "O1–H15"], "free_energy_at_25_C_kJ_per_mol": {"ωB97M-V": 17.1, "PBE0-D3(BJ)": 12.4, "r²SCAN-D4": 1.9, "LC-ωPBE-D3(BJ)": 19.1, "ωB97M-V in C-PCM": 11.6}, "energy_without_thermal_terms_by_ωB97M-V_kJ_per_mol": -36.4, "note": "By ωB97M-V, with the thermal terms, it lies under a neighbouring minimum, and so is no barrier from that side.", "centre": "Ge2", "centre's_charge": 1.63, "centre's_neighbours": [{"atoms": "Ge2–Cl5", "group": "Cl, which leaves", "length_ang": 2.4, "bond_order": 0.56, "charge": -0.54, "hydrogen_bonds_accepted": 0}, {"atoms": "Ge2–O1", "group": "OH₂", "length_ang": 1.912, "bond_order": 0.51, "charge": -0.76, "hydrogen_bonds_accepted": 0, "angle_from_the_leaving_atom": 178}, {"atoms": "Ge2–O3", "group": "OH", "length_ang": 1.794, "bond_order": 0.75, "charge": -0.87, "hydrogen_bonds_accepted": 0, "angle_from_the_leaving_atom": 91}, {"atoms": "Ge2–O4", "group": "OH", "length_ang": 1.803, "bond_order": 0.71, "charge": -0.83, "hydrogen_bonds_accepted": 1, "angle_from_the_leaving_atom": 90}, {"atoms": "Ge2–O9", "group": "OH", "length_ang": 1.806, "bond_order": 0.71, "charge": -0.84, "hydrogen_bonds_accepted": 1, "angle_from_the_leaving_atom": 91}], "other_changing_bonds": [{"atoms": "O1–H15", "length_ang": 1.204, "bond_order": 0.42}, {"atoms": "O7–H15", "length_ang": 1.213, "bond_order": 0.41}]}, {"point": "intermediate 2", "what": "an adduct", "molecules": "GeH₄O₄Cl⁻ + H₃O⁺ + 2 H₂O", "free_energy_at_25_C_kJ_per_mol": {"ωB97M-V": 23.5, "PBE0-D3(BJ)": 19.1, "r²SCAN-D4": 9.5, "LC-ωPBE-D3(BJ)": 26.8, "ωB97M-V in C-PCM": 19.7}, "energy_without_thermal_terms_by_ωB97M-V_kJ_per_mol": -37.9, "centre": "Ge2", "centre's_charge": 1.64, "centre's_neighbours": [{"atoms": "Ge2–Cl5", "group": "Cl, which leaves", "length_ang": 2.5, "bond_order": 0.47, "charge": -0.6, "hydrogen_bonds_accepted": 0}, {"atoms": "Ge2–O1", "group": "OH", "length_ang": 1.855, "bond_order": 0.6, "charge": -0.83, "hydrogen_bonds_accepted": 1, "angle_from_the_leaving_atom": 178}, {"atoms": "Ge2–O3", "group": "OH", "length_ang": 1.795, "bond_order": 0.75, "charge": -0.87, "hydrogen_bonds_accepted": 0, "angle_from_the_leaving_atom": 88}, {"atoms": "Ge2–O4", "group": "OH", "length_ang": 1.805, "bond_order": 0.71, "charge": -0.83, "hydrogen_bonds_accepted": 1, "angle_from_the_leaving_atom": 87}, {"atoms": "Ge2–O9", "group": "OH", "length_ang": 1.809, "bond_order": 0.7, "charge": -0.84, "hydrogen_bonds_accepted": 1, "angle_from_the_leaving_atom": 87}]}, {"point": "saddle 3", "what": "Between the two ends of its descents, Ge2–Cl5 breaks.", "unstable_mode_per_cm": "71i", "that_mode_mostly_changes": ["Ge2–Cl5"], "free_energy_at_25_C_kJ_per_mol": {"ωB97M-V": 28.2, "PBE0-D3(BJ)": 25.1, "r²SCAN-D4": 17.3, "LC-ωPBE-D3(BJ)": 32.6, "ωB97M-V in C-PCM": 27.3}, "energy_without_thermal_terms_by_ωB97M-V_kJ_per_mol": -33.5, "centre": "Ge2", "centre's_charge": 1.7, "centre's_neighbours": [{"atoms": "Ge2–Cl5", "group": "Cl, which leaves", "length_ang": 2.775, "bond_order": 0.27, "charge": -0.72, "hydrogen_bonds_accepted": 0}, {"atoms": "Ge2–O1", "group": "OH", "length_ang": 1.781, "bond_order": 0.78, "charge": -0.86, "hydrogen_bonds_accepted": 0, "angle_from_the_leaving_atom": 82}, {"atoms": "Ge2–O3", "group": "OH", "length_ang": 1.801, "bond_order": 0.71, "charge": -0.82, "hydrogen_bonds_accepted": 1, "angle_from_the_leaving_atom": 81}, {"atoms": "Ge2–O4", "group": "OH", "length_ang": 1.797, "bond_order": 0.72, "charge": -0.84, "hydrogen_bonds_accepted": 1, "angle_from_the_leaving_atom": 81}, {"atoms": "Ge2–O7", "group": "OH", "length_ang": 1.805, "bond_order": 0.69, "charge": -0.85, "hydrogen_bonds_accepted": 1, "angle_from_the_leaving_atom": 176}]}, {"point": "the products' complex", "molecules": "GeH₄O₄ + Cl⁻ + H₃O⁺ + 2 H₂O", "free_energy_at_25_C_kJ_per_mol": {"ωB97M-V": 12.7, "PBE0-D3(BJ)": 5.4, "r²SCAN-D4": 0.9, "LC-ωPBE-D3(BJ)": 13.1, "ωB97M-V in C-PCM": 20.7}, "energy_without_thermal_terms_by_ωB97M-V_kJ_per_mol": -42.9, "centre": "Ge2", "centre's_charge": 1.8, "centre's_neighbours": [{"atoms": "Ge2–Cl5", "group": "Cl, which leaves", "length_ang": 4.237, "bond_order": 0, "charge": -0.74, "hydrogen_bonds_accepted": 3}, {"atoms": "Ge2–O1", "group": "OH", "length_ang": 1.764, "bond_order": 0.8, "charge": -0.88, "hydrogen_bonds_accepted": 0}, {"atoms": "Ge2–O3", "group": "OH", "length_ang": 1.765, "bond_order": 0.8, "charge": -0.88, "hydrogen_bonds_accepted": 0}, {"atoms": "Ge2–O4", "group": "OH", "length_ang": 1.768, "bond_order": 0.8, "charge": -0.86, "hydrogen_bonds_accepted": 0}, {"atoms": "Ge2–O7", "group": "OH", "length_ang": 1.806, "bond_order": 0.69, "charge": -0.83, "hydrogen_bonds_accepted": 1}]}], "barrier": {"at_25_C_kJ_per_mol": {"ωB97M-V": 28.2, "PBE0-D3(BJ)": 25.1, "r²SCAN-D4": 19.6, "LC-ωPBE-D3(BJ)": 32.6, "ωB97M-V in C-PCM": 27.3}, "range_over_the_methods_kJ_per_mol": 13.0, "that_range_as_percent_of_ωB97M-V's_barrier": 46, "by_ωB97M-V_it_runs": "from the separate reactants to saddle 3", "its_parts_by_ωB97M-V_kJ_per_mol": {"energy_in_a_vacuum": -30.9, "the_continuum": -2.6, "zero_point_energy": 12.6, "thermal_enthalpy": -5.4, "minus_T_times_entropy": 54.6}, "the_same_rise_by_the_structures'_B3LYP-D4_kJ_per_mol": 26.7}, "rates": [{"celsius": 25, "barrier_by_ωB97M-V_kJ_per_mol": 28.2, "log10_of_the_rate_per_second_in_pure_water": {"ωB97M-V": 7.9, "PBE0-D3(BJ)": 8.4, "r²SCAN-D4": 9.4, "LC-ωPBE-D3(BJ)": 7.1, "ωB97M-V in C-PCM": 8.0}}, {"celsius": 80, "barrier_by_ωB97M-V_kJ_per_mol": 38.8, "log10_of_the_rate_per_second_in_pure_water": {"ωB97M-V": 7.1, "PBE0-D3(BJ)": 7.6, "r²SCAN-D4": 8.7, "LC-ωPBE-D3(BJ)": 6.5, "ωB97M-V in C-PCM": 7.3}}, {"celsius": 160, "barrier_by_ωB97M-V_kJ_per_mol": 54.4, "log10_of_the_rate_per_second_in_pure_water": {"ωB97M-V": 6.4, "PBE0-D3(BJ)": 6.8, "r²SCAN-D4": 7.7, "LC-ωPBE-D3(BJ)": 5.9, "ωB97M-V in C-PCM": 6.5}}], "another_path": {"mechanism": "associative: the centre takes a new group, and the bond breaks afterwards", "points": ["the reactants' complex", "saddle 1", "intermediate 1", {"point": "saddle 4", "what": "Between the two ends of its descents, Ge2–Cl5 breaks and H17 moves from O8 to O6.", "unstable_mode_per_cm": "83i", "that_mode_mostly_changes": ["Ge2–Cl5"], "free_energy_at_25_C_kJ_per_mol": {"ωB97M-V": 28.6, "PBE0-D3(BJ)": 26.6, "r²SCAN-D4": 18.4, "LC-ωPBE-D3(BJ)": 31.1, "ωB97M-V in C-PCM": 27.4}, "energy_without_thermal_terms_by_ωB97M-V_kJ_per_mol": -19.4, "centre": "Ge2", "centre's_charge": 1.71, "centre's_neighbours": [{"atoms": "Ge2–Cl5", "group": "Cl, which leaves", "length_ang": 2.84, "bond_order": 0.24, "charge": -0.75, "hydrogen_bonds_accepted": 0}, {"atoms": "Ge2–O1", "group": "OH", "length_ang": 1.781, "bond_order": 0.77, "charge": -0.87, "hydrogen_bonds_accepted": 0, "angle_from_the_leaving_atom": 81}, {"atoms": "Ge2–O3", "group": "OH", "length_ang": 1.78, "bond_order": 0.77, "charge": -0.87, "hydrogen_bonds_accepted": 0, "angle_from_the_leaving_atom": 81}, {"atoms": "Ge2–O4", "group": "OH", "length_ang": 1.798, "bond_order": 0.71, "charge": -0.84, "hydrogen_bonds_accepted": 1, "angle_from_the_leaving_atom": 80}, {"atoms": "Ge2–O8", "group": "OH", "length_ang": 1.808, "bond_order": 0.67, "charge": -0.82, "hydrogen_bonds_accepted": 1, "angle_from_the_leaving_atom": 178}], "other_changing_bonds": [{"atoms": "O6–H17", "length_ang": 1.069, "bond_order": 0.58}, {"atoms": "O8–H17", "length_ang": 1.415, "bond_order": 0.25}], "other_imaginary_modes_counted_as_real_per_cm": ["75i", "3i"]}, "the products' complex"], "barrier_at_25_C_kJ_per_mol": {"ωB97M-V": 28.6, "PBE0-D3(BJ)": 26.6, "r²SCAN-D4": 19.6, "LC-ωPBE-D3(BJ)": 31.1, "ωB97M-V in C-PCM": 27.4}}, "net_reaction": {"about": "That bond's reaction with the neutral reagent, between separate molecules in the continuum with no explicit water, each at 1 mol/L but for water, which is pure. Against eight measured equilibria, ωB97M-V's net reactions are 28 kJ/mol (109%) too favourable for the four in which HF replaces a borate's OH, and 6 (47%) off on average for the rest.", "smiles": "O + [OH][Ge]([OH])([OH])[Cl] >> Cl + [OH][Ge]([OH])([OH])[OH]", "free_energy_at_25_C_kJ_per_mol": {"ωB97M-V": 26.3, "PBE0-D3(BJ)": 31.4, "r²SCAN-D4": 27.3, "LC-ωPBE-D3(BJ)": 24.9, "CCSD(T)": 25.0, "ωB97M-V in C-PCM": 21.9}, "energy_without_thermal_terms_by_ωB97M-V_kJ_per_mol": 39.6}, "starts_in_the_search": 10952, "series": ["Ge(OH)₃ bound to a bridge or a halogen, in which what changes is the group that leaves", "Ge(OH)₃–Cl with each etchant"], "structures_ang": {"the separate cluster": ["O 0.590 1.147 -1.328", "Ge 0.147 0.067 -0.007", "O 0.781 -1.487 -0.559", "O -1.613 0.130 0.190", "Cl 1.104 0.650 1.852", "H 0.267 2.055 -1.202", "H 0.659 -2.202 0.088", "H -1.935 -0.360 0.966"], "the reactants' complex": ["O -1.602 0.465 1.761", "Ge 0.163 0.575 1.867", "O 0.831 2.009 1.072", "O 0.955 -0.894 1.260", "Cl 0.627 0.822 3.958", "O 2.231 -0.549 -1.199", "O -1.894 -0.027 -0.922", "O 0.366 1.383 -1.569", "O -0.823 -2.418 -0.029", "H -1.863 0.315 0.815", "H 0.687 1.940 0.093", "H 0.288 -1.530 0.866", "H 3.137 -0.218 -1.105", "H 1.910 -0.683 -0.277", "H -2.665 0.144 -1.484", "H -1.152 0.517 -1.286", "H 1.098 0.714 -1.601", "H 0.485 1.961 -2.338", "H -1.314 -1.661 -0.426", "H -1.466 -2.866 0.542"], "saddle 1": ["O -3.050 0.353 -0.996", "Ge -1.615 1.185 -0.361", "O -1.171 0.782 1.293", "O -0.257 1.427 -1.504", "Cl -2.469 3.208 -0.170", "O 1.394 0.000 1.677", "O 2.301 0.681 -0.766", "O 0.214 -2.442 1.347", "O -0.838 -1.224 -0.862", "H -2.799 -0.575 -1.159", "H -0.218 0.519 1.415", "H -0.247 2.330 -1.865", "H 0.762 -1.659 1.591", "H 1.902 0.407 2.394", "H 1.408 0.922 -1.106", "H 2.578 -0.082 -1.297", "H -0.136 -1.210 -1.530", "H 0.848 -3.152 1.164", "H -0.457 -1.716 -0.091", "H 1.848 0.244 0.827"], "intermediate 1": ["O -0.393 -0.872 1.149", "Ge -0.299 -1.255 -0.614", "O 1.303 -1.309 -1.412", "O -1.828 -1.301 -1.546", "Cl -0.315 -3.579 -0.213", "O -2.334 2.015 -0.081", "O 1.834 1.936 -0.154", "O -0.272 0.666 -1.000", "O 1.689 0.610 2.204", "H -0.499 -1.685 1.670", "H 1.659 -2.212 -1.403", "H -2.202 -2.196 -1.547", "H -2.722 1.562 0.684", "H -3.053 2.062 -0.731", "H 2.628 1.690 -0.654", "H 1.929 1.493 0.729", "H -1.069 1.174 -0.653", "H 0.563 1.164 -0.703", "H 2.422 0.007 2.399", "H 0.960 0.030 1.878"], "saddle 2": ["O 0.383 0.556 -1.369", "Ge 1.538 0.248 0.122", "O 2.924 0.777 -0.887", "O 0.546 1.435 1.048", "Cl 2.972 -0.058 2.021", "O -2.200 1.588 1.019", "O -1.961 0.028 -1.113", "O -1.507 -2.373 -0.085", "O 1.086 -1.500 0.157", "H 0.723 0.177 -2.196", "H 3.753 0.714 -0.387", "H 0.892 1.531 1.951", "H -2.469 2.502 0.840", "H -1.215 1.613 1.084", "H -0.787 0.287 -1.272", "H -1.941 -0.909 -0.756", "H -0.548 -2.151 0.008", "H -1.541 -3.114 -0.710", "H 1.566 -1.963 0.864", "H -2.215 0.612 -0.340"], "intermediate 2": ["O 0.422 0.580 -1.436", "Ge 1.512 0.275 0.034", "O 3.000 0.745 -0.852", "O 0.573 1.478 0.998", "Cl 2.932 -0.055 2.065", "O -2.157 1.502 1.014", "O -2.008 0.015 -1.074", "O -1.503 -2.310 -0.101", "O 1.080 -1.477 0.157", "H 0.783 0.185 -2.245", "H 3.774 0.659 -0.272", "H 0.945 1.540 1.893", "H -2.480 2.403 0.856", "H -1.171 1.578 1.077", "H -1.017 0.257 -1.305", "H -1.937 -0.942 -0.718", "H -0.537 -2.113 0.003", "H -1.554 -3.044 -0.734", "H 1.550 -1.885 0.903", "H -2.207 0.609 -0.263"], "saddle 3": ["O 1.579 -2.402 -1.493", "Ge 0.740 -1.173 -0.514", "O -1.060 -1.113 -0.545", "O 1.528 -0.602 0.996", "Cl 0.210 -3.376 1.087", "O -1.822 1.211 0.417", "O 0.973 0.279 -1.561", "O -0.014 1.360 2.209", "O -0.627 2.456 -1.447", "H 1.521 -3.259 -1.034", "H -1.399 -1.879 -0.047", "H 1.527 -1.338 1.634", "H -1.159 1.308 1.205", "H -1.661 0.273 0.074", "H 0.000 1.701 -1.600", "H 1.908 0.480 -1.719", "H 0.601 0.670 1.856", "H -0.276 1.048 3.090", "H -1.134 2.551 -2.269", "H -1.435 1.806 -0.338"], "the products' complex": ["O 0.617 -1.506 1.291", "Ge 0.721 0.175 1.814", "O 1.911 1.159 0.959", "O 1.219 0.284 3.507", "Cl 1.139 -2.113 -1.727", "O -1.906 -1.451 -1.691", "O -0.947 0.832 1.592", "O -1.462 0.944 -0.968", "O 1.029 0.981 -1.673", "H 0.801 -1.645 0.327", "H 1.703 1.202 -0.005", "H 0.649 -0.230 4.102", "H -2.351 -1.980 -1.010", "H -0.977 -1.791 -1.722", "H -1.072 1.696 2.021", "H -1.365 0.941 0.040", "H -1.721 -0.025 -1.243", "H -0.511 1.066 -1.316", "H 1.352 1.448 -2.461", "H 1.172 0.014 -1.837"], "saddle 4": ["O 0.733 1.285 -2.267", "Ge 0.034 -0.012 -1.267", "O -1.420 -0.875 -1.824", "O 1.186 -0.959 -0.263", "Cl 1.238 -1.615 -3.279", "O -1.728 -0.281 1.922", "O -0.009 -2.118 1.893", "O -0.777 0.980 0.009", "O 0.712 2.979 1.001", "H 1.208 0.873 -3.012", "H -1.157 -1.494 -2.528", "H 1.678 -1.559 -0.854", "H -1.061 -1.087 1.989", "H -2.606 -0.634 1.689", "H 1.617 2.680 1.187", "H 0.526 -1.774 1.132", "H -1.368 0.294 1.096", "H -0.210 1.723 0.357", "H 0.582 -2.103 2.663", "H 0.822 3.698 0.359"]}, "run_times": ["search by a learned potential (OrbMol-v2) plus a model of solvation, 2 runs (12 to 20 atoms): 287 to 806 s each on 16 vCPUs (AMD EPYC, Intel Xeon).", "convergence of saddles, with the descents to their ends, by B3LYP-D4 in C-PCM water, in PySCF, 5 runs (20 atoms): 223 to 412 s each on 8 vCPUs (AMD EPYC, Intel Xeon).", "relaxation of the lowest candidates by B3LYP-D4 in C-PCM water, in PySCF, 4 runs (20 atoms): 223 to 425 s each on 8 vCPUs (AMD EPYC, Intel Xeon).", "vibrations by B3LYP-D4 in C-PCM water, in PySCF, 8 runs (20 atoms): 287 to 574 s each on 16 vCPUs (AMD EPYC, Intel Xeon).", "search by a learned potential (OrbMol-v2) plus a model of solvation, 4 runs (2 to 9 atoms): 9 to 198 s each on 4 vCPUs (AMD EPYC, Intel Xeon).", "relaxation of the lowest candidates by B3LYP-D4 in C-PCM water, in PySCF, 5 runs (2 to 12 atoms): 16 to 133 s each on 4 vCPUs (AMD EPYC, Intel Xeon).", "vibrations by B3LYP-D4 in C-PCM water, in PySCF, 5 runs (2 to 12 atoms): 7 to 235 s each on 4 vCPUs (AMD EPYC, Intel Xeon).", "def2-TZVPD single points in PySCF, in four functionals in SMD water, and in ωB97M-V also in C-PCM and a vacuum, 13 runs (2 to 20 atoms): 9 to 499 s each on 4 vCPUs (AMD EPYC)."]}